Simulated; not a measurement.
{"formula": "Zn2InGa9", "space_group": "P6/mmm", "property": "electric field gradients and quadrupole couplings", "method": {"name": "r²SCAN", "program": "dft", "known_error": "In our tests on 74 crystals, 83 quadrupole couplings of various elements lay typically 10% from the measured ones, and within 25% four times in five, though small ones can be far off."}, "notes": ["The gradients are for atoms at rest. Vzz is the tensor's principal value of largest size. A coupling is the size of eQVzz/h, for the isotope's tabulated quadrupole moment Q (Stone, IAEA, INDC(NDS)-0833, 2021). A site's number counts its element's sites in the structure's order.", "Spin–orbit coupling is left out, which can move the gradients at and beside In. In our tests it moved some heavy elements' by next to nothing, and Bi's in Bi₂Se₃ by over half."], "caution": "Some of these results are doubtful; see the notes after them.", "values": {"sites": {"Zn": {"Vzz_1e21_V_per_m2": 3.73, "asymmetry": 0.0, "isotope": "67Zn", "quadrupole_coupling_size_MHz": 11.0, "highest_NQR_line_MHz": 3.3}, "In": {"Vzz_1e21_V_per_m2": 2.41, "asymmetry": 0.0, "isotope": "115In", "quadrupole_coupling_size_MHz": 45.0, "highest_NQR_line_MHz": 7.5}, "Ga1": {"Vzz_1e21_V_per_m2": -10.9, "asymmetry": 0.06, "Vzz_axis": "at right angles to c (towards a neighbouring Zn)", "isotope": "69Ga", "quadrupole_coupling_size_MHz": 44.9, "highest_NQR_line_MHz": 22.5}, "Ga2": {"Vzz_1e21_V_per_m2": -3.62, "asymmetry": 0.57, "Vzz_axis": "at right angles to c", "isotope": "69Ga", "quadrupole_coupling_size_MHz": 15.0, "highest_NQR_line_MHz": 7.89}}}, "structure": {"cell": {"a": 8.328, "c": 3.792}, "sites": [["Zn", "2c", "1/3", "2/3", 0], ["In", "1a", 0, 0, 0], ["Ga", "3f", 0.5, 0, 0], ["Ga", "6m", 0.1856, 0.3712, 0.5]], "relaxed_in": "r²SCAN", "starting_structure": "a calculated one from the Alexandria database"}, "ground_state": {"method": "r²SCAN", "program": "dft", "energy_above_hull_meV_per_atom": 143, "magnetic_order": "none"}, "notes_on_the_results": {"notes": ["By Löwdin's projections, Ga1's p orbital along the axis of Vzz holds 0.93 electrons, and the two across it 0.60 each on average; Ga2's p orbital along the axis of Vzz holds 0.66 electrons, and the two across it 0.65 each on average. These counts move charge from anions to cations, so they compare only between sites with like neighbours, and to about 0.03 electron. In our tests such counts followed large changes of a gradient, but not always those of about 10%.", "At Zn and In, a coarser mesh of k-points may change the gradient by up to a quarter, or by 0.04 × 10²¹ V/m² where it is small."]}, "run_times": {"this_property": ["r²SCAN single point with electric field gradients (12 atoms, 1,088 k-points): 10 s on 16 vCPUs (AMD EPYC).", "r²SCAN single point with electric field gradients (12 atoms, 468 k-points): 33 s on 4 vCPUs (Intel Xeon).", "r²SCAN single point (12 atoms, 468 k-points): 76 s on 4 vCPUs (Intel Xeon).", "Together these used 9.9 vCPU-minutes."]}}